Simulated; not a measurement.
{"formula": "Zn3TeSe2", "space_group": "Cc", "property": "dielectric response", "method": {"name": "r²SCAN perturbation theory for the field, and r²SCAN+rVV10 finite displacements for the vibrations, at 0 K", "program": "dft", "known_error": "In our tests against measurements, in r²SCAN, electronic permittivities of main-group and closed-shell compounds were typically 4% too high (65 crystals), and static ones under 20 were 4% off (85, mostly measured at room temperature)."}, "notes": ["The indices and the reflectance, at normal incidence, hold well below the gap and above the vibrations, and the polarisability is by Clausius and Mossotti's relation. A single permittivity is a mean over directions, and the single index and the reflectance follow from the mean electronic permittivity. The principal indices are listed lowest first, and the birefringence is their spread.", "Tensors have x along a and y in the plane of a and b, and a Born tensor is that of the atom at its site's listed position, with a row for each direction of the field. An element's sites are numbered in the structure's order.", "The listed frequencies are harmonic, at Γ and transverse, with each degenerate set given once. Stability away from Γ wasn't calculated.", "The static permittivity is for a cell that keeps its shape, so it leaves out any part from a piezoelectric strain.", "The values leave out spin–orbit coupling.", "The remaining notes are on the crystal's structure and ground state.", "The gap in r²SCAN+rVV10 is typically 20 to 30% too narrow, by our tests.", "With spin–orbit coupling a gap in r²SCAN+rVV10 is usually too narrow, so it needn't be nearer the real one than the gap without."], "values": {"static_permittivity": 9.81, "electronic_permittivity": 6.94, "ionic_permittivity": 2.87, "refractive_index": 2.63, "principal_refractive_indices": [2.632, 2.633, 2.638], "birefringence": 0.006, "reflectance_below_the_gap": 0.202, "electronic_polarisability_Å3_per_formula_unit": 23.1, "static_permittivity_tensor": [[9.81, 0, 0], [0, 9.79, 0], [0, 0, 9.83]], "electronic_permittivity_tensor": [[6.94, 0, -0.02], [0, 6.93, 0], [-0.02, 0, 6.95]], "born_charges_e": [{"site": "Zn1", "mean": 2.06, "tensor": [[2.06, 0.01, 0.01], [-0.01, 2.06, -0.01], [-0.03, 0.01, 2.07]]}, {"site": "Zn2", "mean": 2.07, "tensor": [[2.06, 0.02, 0.02], [-0.01, 2.07, -0.04], [0.02, 0.05, 2.08]]}, {"site": "Zn3", "mean": 1.99, "tensor": [[1.99, 0.02, -0.01], [0, 2.0, -0.03], [0.02, 0.01, 1.97]]}, {"site": "Te", "mean": -1.74, "tensor": [[-1.72, -0.01, -0.03], [-0.02, -1.77, 0.01], [-0.04, -0.03, -1.74]]}, {"site": "Se1", "mean": -2.19, "tensor": [[-2.17, -0.06, -0.03], [0, -2.21, 0.05], [-0.02, -0.05, -2.18]]}, {"site": "Se2", "mean": -2.19, "tensor": [[-2.23, -0.05, 0.04], [0.02, -2.15, 0.01], [0.04, -0.03, -2.19]]}], "infrared_active_frequencies_cm-1": [49, 49, 62, 65, 70, 72, 86, 87, 89, 92, 152, 152, 158, 158, 163, 177, 178, 184, 184, 189, 191, 194, 199, 201, 202, 202, 204, 207, 210, 215, 216, 222, 222], "permittivity_that_each_adds": [0.0, 0.0, 0.0, 0.0, 0.0, 0.0, 0.0, 0.0, 0.0, 0.0, 0.0, 0.01, 0.0, 0.0, 0.0, 0.03, 0.07, 0.29, 0.01, 0.13, 0.13, 0.27, 0.44, 0.19, 0.17, 0.21, 0.07, 0.51, 0.02, 0.14, 0.02, 0.09, 0.05], "other_optical_frequencies_cm-1": [], "highest_polar_longitudinal_frequency_cm-1": 242}, "structure": {"cell": {"a": 7.088, "b": 12.278, "c": 7.086, "beta": 109.43}, "sites": [["Zn", "4a", 0, 0.0824, 0], ["Zn", "4a", 0.0215, 0.2409, 0.5016], ["Zn", "4a", 0.0264, 0.4066, 0.0202], ["Te", "4a", 0.3911, 0.0853, 0.1315], ["Se", "4a", 0.39, 0.2541, 0.6326], ["Se", "4a", 0.3912, 0.4172, 0.1319]], "relaxed_in": "r²SCAN+rVV10", "starting_structure": "a calculated one from the Alexandria database"}, "ground_state": {"method": "r²SCAN+rVV10", "program": "dft", "energy_above_hull_meV_per_atom": 14, "magnetic_order": "none"}, "notes_on_the_results": {"notes": ["Of the 2.87 that the ions add to the mean permittivity, 0.51 comes from the vibration at 207 cm⁻¹ (kinetic energy 50% Se and 49% Zn), 0.44 from that at 199 cm⁻¹ (50% Zn and 48% Se) and 0.29 from that at 184 cm⁻¹ (71% Zn and 27% Te). The polar vibrations' mean frequency, weighted by what each adds and taken over inverse squares, is 199 cm⁻¹.", "The lowest optical vibration's kinetic energy is 46% Zn, 28% Te and 26% Se, and the highest one's 58% Se and 39% Zn."]}, "run_times": {"this_property": ["r²SCAN+rVV10 finite-difference Γ-point phonons with their ground state (12 atoms, 60 k-points): 3.9 min on 16 vCPUs (AMD EPYC).", "r²SCAN DFPT permittivity and Born charges with their ground state (12 atoms, 60 k-points, 6×6×6 k-mesh for the density and further k-points of its own for the field's response): 2.1 min on 16 vCPUs (AMD EPYC).", "Together these used 96 vCPU-minutes."]}}